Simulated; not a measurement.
{"formula": "Fr2IF", "space_group": "P4/nmm", "property": "band gap", "method": {"name": "HSE06, without phonons or spin–orbit coupling, but for the values that name the coupling", "program": "dft"}, "notes": ["The change that spin–orbit coupling makes to the gap is from HSE06 made self-consistent with it.", "The remaining notes are on the crystal's structure and ground state.", "Nearly all the compounds of Fr from which the hull is built are copies of like elements' compounds, so a missing competing phase is likelier than usual."], "structure": {"origin_choice": 2, "cell": {"a": 5.606, "c": 10.978}, "sites": [["Fr", "2a", 0.75, 0.25, 0], ["Fr", "2c", 0.25, 0.25, 0.3441], ["I", "2c", 0.25, 0.25, 0.7098], ["F", "2c", 0.25, 0.25, 0.0913]], "relaxed_in": "r²SCAN+rVV10", "starting_structure": "a guess, made by putting other elements into another crystal's structure, with its cell estimated from like compounds, by learned potentials and a fit to DFT's volumes"}, "values": {"band_gap_eV": 4.66, "gap_type": "direct", "valence_top_at": "Γ", "conduction_bottom_at": "Γ", "least_direct_gap_eV": 4.66, "band_gap_with_spin_orbit_eV": 4.27, "least_direct_gap_with_spin_orbit_eV": 4.27}, "ground_state": {"method": "r²SCAN+rVV10", "program": "dft", "energy_above_hull_meV_per_atom": 20, "band_gap_eV": 4.11, "band_gap_with_spin_orbit_eV": 3.76, "magnetic_order": "none"}, "notes_on_the_results": {"on_the_method": {"known_error": "In our tests on ten ionic halides to which it gave 4 to 6 eV, HSE06 was 1.1 to 2.6 eV narrower than the measured band gap."}}, "run_times": {"this_property": ["HSE06 single point with band energies (8 atoms, 18 k-points, bands at 4 k-points): 15 s on 16 vCPUs (Intel Xeon).", "HSE06 single point (8 atoms, 18 k-points): 25 s on 16 vCPUs (Intel Xeon).", "HSE06+SOC single point (8 atoms, 18 k-points): 3.9 min on 32 vCPUs (Intel Xeon).", "Together these used 2.2 vCPU-hours."]}}